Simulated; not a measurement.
{"series": "On surfaces of ZrF₄, Ga(CH₃)₃ hands one CH₃ to a metal atom, and leaves with one of the surface's halogen atoms", "what_changes": "the face or the site", "about": "These values are gathered from the members' own records, and the series may have further members that aren't given here. A pair of members is compared in the methods that have both. The methods disagree on it if two put it in opposite orders, each by more than any stated margin, and it's otherwise too close to tell if one is within that margin. Signs are counted likewise. A percentage is null where the mean size is within the margin. Agreement between methods doesn't show that they're right.", "quantities": [{"quantity": "the barrier from the lowest earlier minimum on the surface to the saddle, in eV", "methods_and_checks": ["A model of a step in thermal atomic layer etching. Materials and reagents are varied systematically, so this pair needn't be a known or workable etch. A star marks what is bound to the surface. Each gas is the one written molecule, though some would condense or form dimers, as those of Al and Ga do strongly. Plane-wave PAW DFT on slabs in the DFT code, with no zero-point terms. A learned potential proposed the structures, r²SCAN+rVV10 converged them, and any other method is a single point on those. This sort missed our check against the temperatures at which chlorosilanes begin to exchange Cl for F on fluoride powders, which tests only an order. Over 14 cases, the path's highest point over the free reagent in r²SCAN+rVV10 put 16 of 22 like pairs (73%) in the measured order, where the mark was 75% and chance gives 50%. No other reagent or sort of surface was tested. Si(CH₃)₄, which doesn't react, lay above SiCl₄ on 5 of the 5 fluorides that have both values, where the mark was 5 of 6. No single step's measured barrier was found. RPBE has no dispersion term, so can put a state that dispersion binds, as it does a large adsorbed molecule, far too high. The methods' agreement is therefore also counted without it. A search with twice the effort and another seed led DFT to a highest saddle or a product over 0.1 eV lower in 8 of 28 repeated cases (by up to 1.19 eV), and to another sort of outcome in 3. On bare oxides alone, it found a lower one in 4 of 7. "], "members": [{"member": "β-ZrF₄(-111)", "note": "F* + Ga(CH₃)₃ → CH₃* + GaF(CH₃)₂. Ga goes to a terminal F of the same Zr atom. The Ga–F bond is already made at the path's start, and its forming may have a barrier. In r²SCAN+rVV10 this path's own products lie 1.3 eV above the saddle.", "r²SCAN+rVV10": 0.4, "HSE06-D3(BJ)": 0.57, "rev-vdW-DF2": 0.53, "RPBE": 0.74, "ωB97M-V": 0.44}, {"member": "β-ZrF₄(100)", "note": "F* + Ga(CH₃)₃ → CH₃* + GaF(CH₃)₂. Ga goes to a terminal F of the same Zr atom. The Ga–F bond is already made at the path's start, and its forming may have a barrier. In r²SCAN+rVV10 this path's own products lie 1.8 eV above the saddle. Its own record lists a doubt.", "r²SCAN+rVV10": 0.18, "HSE06-D3(BJ)": 0.14, "rev-vdW-DF2": 0.17, "RPBE": 0.14, "ωB97M-V": 0.12}], "agreement": {"margin": 0.03, "all methods but RPBE": {"on_each_member's_sign": {"agree": 2, "disagree": 0}, "on_each_pair's_order": {"agree": 1, "disagree": 0}}, "all methods": {"on_each_member's_sign": {"agree": 2, "disagree": 0}, "on_each_pair's_order": {"agree": 1, "disagree": 0}}, "HSE06-D3(BJ) against r²SCAN+rVV10": {"on_each_member's_sign": {"agree": 2, "disagree": 0}, "on_each_pair's_order": {"agree": 1, "disagree": 0}, "mean_difference": 0.065, "mean_absolute_difference_as_percent_of_the_mean_size": 36.2, "mean_absolute_difference_in_changes_between_members_as_percent_of_their_mean_size": 95.5}, "rev-vdW-DF2 against r²SCAN+rVV10": {"on_each_member's_sign": {"agree": 2, "disagree": 0}, "on_each_pair's_order": {"agree": 1, "disagree": 0}, "mean_difference": 0.06, "mean_absolute_difference_as_percent_of_the_mean_size": 24.1, "mean_absolute_difference_in_changes_between_members_as_percent_of_their_mean_size": 63.6}, "ωB97M-V against r²SCAN+rVV10": {"on_each_member's_sign": {"agree": 2, "disagree": 0}, "on_each_pair's_order": {"agree": 1, "disagree": 0}, "mean_difference": -0.01, "mean_absolute_difference_as_percent_of_the_mean_size": 17.2, "mean_absolute_difference_in_changes_between_members_as_percent_of_their_mean_size": 45.5}, "RPBE against r²SCAN+rVV10": {"on_each_member's_sign": {"agree": 2, "disagree": 0}, "on_each_pair's_order": {"agree": 1, "disagree": 0}, "mean_difference": 0.15, "mean_absolute_difference_as_percent_of_the_mean_size": 65.5, "mean_absolute_difference_in_changes_between_members_as_percent_of_their_mean_size": 172.7}}}, {"quantity": "the largest rise on the whole way from the reactants to the products, any desorption included, in eV", "methods_and_checks": ["A model of a step in thermal atomic layer etching. Materials and reagents are varied systematically, so this pair needn't be a known or workable etch. A star marks what is bound to the surface. Each gas is the one written molecule, though some would condense or form dimers, as those of Al and Ga do strongly. Plane-wave PAW DFT on slabs in the DFT code, with no zero-point terms. A learned potential proposed the structures, r²SCAN+rVV10 converged them, and any other method is a single point on those. This sort missed our check against the temperatures at which chlorosilanes begin to exchange Cl for F on fluoride powders, which tests only an order. Over 14 cases, the path's highest point over the free reagent in r²SCAN+rVV10 put 16 of 22 like pairs (73%) in the measured order, where the mark was 75% and chance gives 50%. No other reagent or sort of surface was tested. Si(CH₃)₄, which doesn't react, lay above SiCl₄ on 5 of the 5 fluorides that have both values, where the mark was 5 of 6. No single step's measured barrier was found. RPBE has no dispersion term, so can put a state that dispersion binds, as it does a large adsorbed molecule, far too high. The methods' agreement is therefore also counted without it. A search with twice the effort and another seed led DFT to a highest saddle or a product over 0.1 eV lower in 8 of 28 repeated cases (by up to 1.19 eV), and to another sort of outcome in 3. On bare oxides alone, it found a lower one in 4 of 7. "], "members": [{"member": "β-ZrF₄(-111)", "note": "F* + Ga(CH₃)₃ → CH₃* + GaF(CH₃)₂. Ga goes to a terminal F of the same Zr atom. The Ga–F bond is already made at the path's start, and its forming may have a barrier. In r²SCAN+rVV10 this path's own products lie 1.3 eV above the saddle. In r²SCAN+rVV10 it is the leaving molecule's desorption (with any later settling of the surface), after the exchange, from the most strongly bound state that a separate search found, into which no path was calculated. Along the path alone it's 1.74 eV.", "r²SCAN+rVV10": 1.99, "HSE06-D3(BJ)": 1.85, "rev-vdW-DF2": 1.62, "RPBE": 1.17, "ωB97M-V": 1.97}, {"member": "β-ZrF₄(100)", "note": "F* + Ga(CH₃)₃ → CH₃* + GaF(CH₃)₂. Ga goes to a terminal F of the same Zr atom. The Ga–F bond is already made at the path's start, and its forming may have a barrier. In r²SCAN+rVV10 this path's own products lie 1.8 eV above the saddle. In r²SCAN+rVV10 it is the leaving molecule's desorption (with any later settling of the surface), after the exchange, from the most strongly bound state that a separate search found, into which no path was calculated. Along the path alone it's 2.02 eV. Its own record lists a doubt.", "r²SCAN+rVV10": 2.14, "HSE06-D3(BJ)": 2.02, "rev-vdW-DF2": 1.78, "RPBE": 1.15, "ωB97M-V": 2.14}], "agreement": {"margin": 0.03, "all methods but RPBE": {"on_each_member's_sign": {"agree": 2, "disagree": 0}, "on_each_pair's_order": {"agree": 1, "disagree": 0}}, "all methods": {"on_each_member's_sign": {"agree": 2, "disagree": 0}, "on_each_pair's_order": {"agree": 0, "disagree": 0, "too_close_to_tell": 1}}, "HSE06-D3(BJ) against r²SCAN+rVV10": {"on_each_member's_sign": {"agree": 2, "disagree": 0}, "on_each_pair's_order": {"agree": 1, "disagree": 0}, "mean_difference": -0.13, "mean_absolute_difference_as_percent_of_the_mean_size": 6.3, "mean_absolute_difference_in_changes_between_members_as_percent_of_their_mean_size": 13.3}, "rev-vdW-DF2 against r²SCAN+rVV10": {"on_each_member's_sign": {"agree": 2, "disagree": 0}, "on_each_pair's_order": {"agree": 1, "disagree": 0}, "mean_difference": -0.365, "mean_absolute_difference_as_percent_of_the_mean_size": 17.7, "mean_absolute_difference_in_changes_between_members_as_percent_of_their_mean_size": 6.7}, "ωB97M-V against r²SCAN+rVV10": {"on_each_member's_sign": {"agree": 2, "disagree": 0}, "on_each_pair's_order": {"agree": 1, "disagree": 0}, "mean_difference": -0.01, "mean_absolute_difference_as_percent_of_the_mean_size": 0.5, "mean_absolute_difference_in_changes_between_members_as_percent_of_their_mean_size": 13.3}, "RPBE against r²SCAN+rVV10": {"on_each_member's_sign": {"agree": 2, "disagree": 0}, "on_each_pair's_order": {"agree": 0, "disagree": 0, "too_close_to_tell": 1}, "mean_difference": -0.905, "mean_absolute_difference_as_percent_of_the_mean_size": 43.8, "mean_absolute_difference_in_changes_between_members_as_percent_of_their_mean_size": 113.3}}}, {"quantity": "the saddle's energy from the gas, in eV", "methods_and_checks": ["A model of a step in thermal atomic layer etching. Materials and reagents are varied systematically, so this pair needn't be a known or workable etch. A star marks what is bound to the surface. Each gas is the one written molecule, though some would condense or form dimers, as those of Al and Ga do strongly. Plane-wave PAW DFT on slabs in the DFT code, with no zero-point terms. A learned potential proposed the structures, r²SCAN+rVV10 converged them, and any other method is a single point on those. This sort missed our check against the temperatures at which chlorosilanes begin to exchange Cl for F on fluoride powders, which tests only an order. Over 14 cases, the path's highest point over the free reagent in r²SCAN+rVV10 put 16 of 22 like pairs (73%) in the measured order, where the mark was 75% and chance gives 50%. No other reagent or sort of surface was tested. Si(CH₃)₄, which doesn't react, lay above SiCl₄ on 5 of the 5 fluorides that have both values, where the mark was 5 of 6. No single step's measured barrier was found. RPBE has no dispersion term, so can put a state that dispersion binds, as it does a large adsorbed molecule, far too high. The methods' agreement is therefore also counted without it. A search with twice the effort and another seed led DFT to a highest saddle or a product over 0.1 eV lower in 8 of 28 repeated cases (by up to 1.19 eV), and to another sort of outcome in 3. On bare oxides alone, it found a lower one in 4 of 7. "], "members": [{"member": "β-ZrF₄(-111)", "note": "F* + Ga(CH₃)₃ → CH₃* + GaF(CH₃)₂. Ga goes to a terminal F of the same Zr atom. The Ga–F bond is already made at the path's start, and its forming may have a barrier. In r²SCAN+rVV10 this path's own products lie 1.3 eV above the saddle.", "r²SCAN+rVV10": -0.22, "HSE06-D3(BJ)": -0.08, "rev-vdW-DF2": 0.06, "RPBE": 0.97, "ωB97M-V": -0.18}, {"member": "β-ZrF₄(100)", "note": "F* + Ga(CH₃)₃ → CH₃* + GaF(CH₃)₂. Ga goes to a terminal F of the same Zr atom. The Ga–F bond is already made at the path's start, and its forming may have a barrier. In r²SCAN+rVV10 this path's own products lie 1.8 eV above the saddle. Its own record lists a doubt.", "r²SCAN+rVV10": -0.78, "HSE06-D3(BJ)": -0.69, "rev-vdW-DF2": -0.48, "RPBE": 0.53, "ωB97M-V": -0.75}], "agreement": {"margin": 0.03, "all methods but RPBE": {"on_each_member's_sign": {"agree": 1, "disagree": 1}, "on_each_pair's_order": {"agree": 1, "disagree": 0}}, "all methods": {"on_each_member's_sign": {"agree": 0, "disagree": 2}, "on_each_pair's_order": {"agree": 1, "disagree": 0}}, "HSE06-D3(BJ) against r²SCAN+rVV10": {"on_each_member's_sign": {"agree": 2, "disagree": 0}, "on_each_pair's_order": {"agree": 1, "disagree": 0}, "mean_difference": 0.115, "mean_absolute_difference_as_percent_of_the_mean_size": 23.0, "mean_absolute_difference_in_changes_between_members_as_percent_of_their_mean_size": 8.9}, "rev-vdW-DF2 against r²SCAN+rVV10": {"on_each_member's_sign": {"agree": 1, "disagree": 1}, "on_each_pair's_order": {"agree": 1, "disagree": 0}, "mean_difference": 0.29, "mean_absolute_difference_as_percent_of_the_mean_size": 58.0, "mean_absolute_difference_in_changes_between_members_as_percent_of_their_mean_size": 3.6}, "ωB97M-V against r²SCAN+rVV10": {"on_each_member's_sign": {"agree": 2, "disagree": 0}, "on_each_pair's_order": {"agree": 1, "disagree": 0}, "mean_difference": 0.035, "mean_absolute_difference_as_percent_of_the_mean_size": 7.0, "mean_absolute_difference_in_changes_between_members_as_percent_of_their_mean_size": 1.8}, "RPBE against r²SCAN+rVV10": {"on_each_member's_sign": {"agree": 0, "disagree": 2}, "on_each_pair's_order": {"agree": 1, "disagree": 0}, "mean_difference": 1.25, "mean_absolute_difference_as_percent_of_the_mean_size": 250.0, "mean_absolute_difference_in_changes_between_members_as_percent_of_their_mean_size": 21.4}}}, {"quantity": "the adsorption energy, in eV", "methods_and_checks": ["A model of a step in thermal atomic layer etching. Materials and reagents are varied systematically, so this pair needn't be a known or workable etch. A star marks what is bound to the surface. Each gas is the one written molecule, though some would condense or form dimers, as those of Al and Ga do strongly. Plane-wave PAW DFT on slabs in the DFT code, with no zero-point terms. A learned potential proposed the structures, r²SCAN+rVV10 converged them, and any other method is a single point on those. This sort missed our check against the temperatures at which chlorosilanes begin to exchange Cl for F on fluoride powders, which tests only an order. Over 14 cases, the path's highest point over the free reagent in r²SCAN+rVV10 put 16 of 22 like pairs (73%) in the measured order, where the mark was 75% and chance gives 50%. No other reagent or sort of surface was tested. Si(CH₃)₄, which doesn't react, lay above SiCl₄ on 5 of the 5 fluorides that have both values, where the mark was 5 of 6. No single step's measured barrier was found. RPBE has no dispersion term, so can put a state that dispersion binds, as it does a large adsorbed molecule, far too high. The methods' agreement is therefore also counted without it. A search with twice the effort and another seed led DFT to a highest saddle or a product over 0.1 eV lower in 8 of 28 repeated cases (by up to 1.19 eV), and to another sort of outcome in 3. On bare oxides alone, it found a lower one in 4 of 7. "], "members": [{"member": "β-ZrF₄(-111)", "note": "F* + Ga(CH₃)₃ → CH₃* + GaF(CH₃)₂.", "r²SCAN+rVV10": -0.62, "HSE06-D3(BJ)": -0.65, "rev-vdW-DF2": -0.47, "RPBE": 0.23, "ωB97M-V": -0.62}, {"member": "β-ZrF₄(100)", "note": "F* + Ga(CH₃)₃ → CH₃* + GaF(CH₃)₂. The gas is bound as an adduct, by its Ga to the surface's F. Its own record lists a doubt.", "r²SCAN+rVV10": -0.95, "HSE06-D3(BJ)": -0.83, "rev-vdW-DF2": -0.65, "RPBE": 0.39, "ωB97M-V": -0.87}], "agreement": {"margin": 0.03, "all methods but RPBE": {"on_each_member's_sign": {"agree": 2, "disagree": 0}, "on_each_pair's_order": {"agree": 1, "disagree": 0}}, "all methods": {"on_each_member's_sign": {"agree": 0, "disagree": 2}, "on_each_pair's_order": {"agree": 0, "disagree": 1}}, "HSE06-D3(BJ) against r²SCAN+rVV10": {"on_each_member's_sign": {"agree": 2, "disagree": 0}, "on_each_pair's_order": {"agree": 1, "disagree": 0}, "mean_difference": 0.045, "mean_absolute_difference_as_percent_of_the_mean_size": 9.6, "mean_absolute_difference_in_changes_between_members_as_percent_of_their_mean_size": 45.5}, "rev-vdW-DF2 against r²SCAN+rVV10": {"on_each_member's_sign": {"agree": 2, "disagree": 0}, "on_each_pair's_order": {"agree": 1, "disagree": 0}, "mean_difference": 0.225, "mean_absolute_difference_as_percent_of_the_mean_size": 28.7, "mean_absolute_difference_in_changes_between_members_as_percent_of_their_mean_size": 45.5}, "ωB97M-V against r²SCAN+rVV10": {"on_each_member's_sign": {"agree": 2, "disagree": 0}, "on_each_pair's_order": {"agree": 1, "disagree": 0}, "mean_difference": 0.04, "mean_absolute_difference_as_percent_of_the_mean_size": 5.1, "mean_absolute_difference_in_changes_between_members_as_percent_of_their_mean_size": 24.2}, "RPBE against r²SCAN+rVV10": {"on_each_member's_sign": {"agree": 0, "disagree": 2}, "on_each_pair's_order": {"agree": 0, "disagree": 1}, "mean_difference": 1.09, "mean_absolute_difference_as_percent_of_the_mean_size": 139.5, "mean_absolute_difference_in_changes_between_members_as_percent_of_their_mean_size": 148.5}}}, {"quantity": "the reaction energy, in eV", "methods_and_checks": ["A model of a step in thermal atomic layer etching. Materials and reagents are varied systematically, so this pair needn't be a known or workable etch. A star marks what is bound to the surface. Each gas is the one written molecule, though some would condense or form dimers, as those of Al and Ga do strongly. Plane-wave PAW DFT on slabs in the DFT code, with no zero-point terms. A learned potential proposed the structures, r²SCAN+rVV10 converged them, and any other method is a single point on those. This sort missed our check against the temperatures at which chlorosilanes begin to exchange Cl for F on fluoride powders, which tests only an order. Over 14 cases, the path's highest point over the free reagent in r²SCAN+rVV10 put 16 of 22 like pairs (73%) in the measured order, where the mark was 75% and chance gives 50%. No other reagent or sort of surface was tested. Si(CH₃)₄, which doesn't react, lay above SiCl₄ on 5 of the 5 fluorides that have both values, where the mark was 5 of 6. No single step's measured barrier was found. RPBE has no dispersion term, so can put a state that dispersion binds, as it does a large adsorbed molecule, far too high. The methods' agreement is therefore also counted without it. A search with twice the effort and another seed led DFT to a highest saddle or a product over 0.1 eV lower in 8 of 28 repeated cases (by up to 1.19 eV), and to another sort of outcome in 3. On bare oxides alone, it found a lower one in 4 of 7. "], "members": [{"member": "β-ZrF₄(-111)", "note": "F* + Ga(CH₃)₃ → CH₃* + GaF(CH₃)₂.", "r²SCAN+rVV10": 1.09, "HSE06-D3(BJ)": 1.1, "rev-vdW-DF2": 1.1, "RPBE": 1.17, "ωB97M-V": 1.12}, {"member": "β-ZrF₄(100)", "note": "F* + Ga(CH₃)₃ → CH₃* + GaF(CH₃)₂. Its own record lists a doubt.", "r²SCAN+rVV10": 1.01, "HSE06-D3(BJ)": 0.98, "rev-vdW-DF2": 1.03, "RPBE": 1.15, "ωB97M-V": 1.03}], "agreement": {"margin": 0.03, "all methods but RPBE": {"on_each_member's_sign": {"agree": 2, "disagree": 0}, "on_each_pair's_order": {"agree": 1, "disagree": 0}}, "all methods": {"on_each_member's_sign": {"agree": 2, "disagree": 0}, "on_each_pair's_order": {"agree": 0, "disagree": 0, "too_close_to_tell": 1}}, "HSE06-D3(BJ) against r²SCAN+rVV10": {"on_each_member's_sign": {"agree": 2, "disagree": 0}, "on_each_pair's_order": {"agree": 1, "disagree": 0}, "mean_difference": -0.01, "mean_absolute_difference_as_percent_of_the_mean_size": 1.9, "mean_absolute_difference_in_changes_between_members_as_percent_of_their_mean_size": 50.0}, "rev-vdW-DF2 against r²SCAN+rVV10": {"on_each_member's_sign": {"agree": 2, "disagree": 0}, "on_each_pair's_order": {"agree": 1, "disagree": 0}, "mean_difference": 0.015, "mean_absolute_difference_as_percent_of_the_mean_size": 1.4, "mean_absolute_difference_in_changes_between_members_as_percent_of_their_mean_size": 12.5}, "ωB97M-V against r²SCAN+rVV10": {"on_each_member's_sign": {"agree": 2, "disagree": 0}, "on_each_pair's_order": {"agree": 1, "disagree": 0}, "mean_difference": 0.025, "mean_absolute_difference_as_percent_of_the_mean_size": 2.4, "mean_absolute_difference_in_changes_between_members_as_percent_of_their_mean_size": 12.5}, "RPBE against r²SCAN+rVV10": {"on_each_member's_sign": {"agree": 2, "disagree": 0}, "on_each_pair's_order": {"agree": 0, "disagree": 0, "too_close_to_tell": 1}, "mean_difference": 0.11, "mean_absolute_difference_as_percent_of_the_mean_size": 10.5, "mean_absolute_difference_in_changes_between_members_as_percent_of_their_mean_size": 75.0}}}]}